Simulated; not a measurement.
{"formula": "Ca2BiCrO6", "space_group": "P2_1/m", "property": "phonon spectrum", "method": {"name": "harmonic phonons by finite displacements in r²SCAN+U", "program": "The DFT code for the forces and phonopy 4.13 for the interpolation, with our own scripts for the force constants and sums", "known_error": "In our tests of r²SCAN on magnetic insulators, mostly with a U, the highest optical frequency at Γ, without any longitudinal shift, was typically 1% from the measured one and at worst 35% (17 crystals), and the entropy, which lacks the spins' part, up to 22% too low (4)."}, "notes": ["The force constants are from frozen waves at 8 distinct wavevectors, on a superlattice that is at least 10 Å across.", "The LO–TO splitting is from Born charges and ε∞ found by perturbation theory with PBEsol+U, on the crystal as relaxed in PBEsol+U, with a U of 2.8 eV on Cr, so the longitudinal modes and the highest frequency are less sure than the rest.", "The sums over the modes are given whether or not the crystal survives to each temperature, and leave out anharmonicity, thermal expansion and the spins' part.", "An instability between the calculated wavevectors could be missed, as could a weak one to a uniform strain.", "The Debye temperature is that of a Debye spectrum with the same mean frequency, and can lie far from the usual one, which rests on the sound waves.", "The dispersion's lines are in the reciprocal axes of the conventional cell, and run from Γ up to the wave that doubles the primitive cell. A point with * is interpolated, which is least sure for the lowest branches, and can make a real mode imaginary. At ζ = 0 the longitudinal modes have their shift for that direction.", "Wavevectors q are in the reciprocal axes of the conventional cell.", "The vibrations are calculated without spin–orbit coupling, which can shift them with such heavy atoms.", "The remaining notes are on the crystal's structure and ground state.", "In our tests on oxides, the gap in r²SCAN with a U missed measured ones by 0.5 eV on average, and was about as often too wide as too narrow.", "r²SCAN+U can choose the wrong magnetic order, or give one to a crystal that really has none."], "values": {"has_imaginary_modes": false, "highest_frequency_cm-1": 669, "optical_frequencies_at_gamma_cm-1": [87, 106, 132, 144, 149, 154, 156, 157, 170, 175, 176, 179, 189, 197, 205, 225, 227, 229, 229, 240, 256, 258, 269, 270, 273, 280, 294, 298, 308, 318, 339, 342, 350, 351, 370, 371, 386, 402, 406, 422, 431, 432, 434, 445, 462, 466, 477, 528, 534, 540, 545, 556, 570, 602, 619, 624, 662], "frequencies_at_zone_boundary_cm-1": {"q = (0, 1/2, 0)": [67, 67, 76, 76, 116, 116, 126, 126, 160, 160, 170, 170, 173, 173, 194, 194, 212, 212, 219, 219, 233, 233, 252, 252, 257, 257, 279, 279, 298, 298, 313, 313, 327, 327, 349, 349, 365, 365, 389, 389, 422, 422, 433, 433, 441, 441, 449, 449, 479, 479, 532, 532, 541, 541, 563, 563, 624, 624, 669, 669], "q = (1/2, 0, 0)": [77, 88, 96, 102, 109, 112, 119, 124, 128, 149, 156, 169, 173, 186, 192, 196, 211, 217, 225, 225, 226, 233, 241, 250, 255, 268, 269, 271, 272, 273, 309, 313, 324, 336, 342, 347, 357, 372, 390, 396, 402, 403, 403, 429, 432, 464, 467, 472, 481, 493, 496, 532, 532, 553, 562, 602, 611, 636, 645, 656], "q = (1/2, 0, 1/2)": [79, 84, 84, 99, 99, 121, 130, 136, 145, 146, 154, 166, 169, 174, 185, 189, 195, 203, 210, 223, 223, 227, 232, 236, 243, 256, 256, 275, 283, 306, 317, 329, 333, 336, 360, 362, 368, 369, 380, 394, 404, 405, 421, 422, 427, 448, 460, 478, 487, 497, 534, 540, 546, 549, 557, 603, 610, 632, 646, 648], "q = (0, 0, 1/2)": [80, 82, 99, 114, 116, 118, 129, 138, 141, 145, 155, 155, 165, 166, 182, 191, 202, 208, 212, 223, 223, 224, 239, 244, 271, 274, 274, 289, 294, 300, 306, 307, 317, 335, 336, 358, 358, 364, 387, 399, 408, 411, 415, 431, 432, 449, 450, 466, 470, 492, 508, 528, 533, 565, 575, 603, 614, 629, 643, 655], "q = (0, 1/2, 1/2)": [87, 87, 92, 92, 110, 110, 124, 124, 141, 141, 169, 169, 183, 183, 189, 189, 205, 205, 212, 212, 236, 236, 255, 255, 264, 264, 291, 291, 297, 297, 305, 305, 327, 327, 333, 333, 377, 377, 391, 391, 412, 412, 422, 422, 440, 440, 462, 462, 475, 475, 521, 521, 549, 549, 570, 570, 637, 637, 649, 649], "q = (1/2, 1/2, 0)": [87, 87, 99, 99, 107, 107, 129, 129, 147, 147, 157, 157, 169, 169, 199, 199, 211, 211, 227, 227, 237, 237, 251, 251, 258, 258, 265, 265, 285, 285, 317, 317, 324, 324, 346, 346, 382, 382, 384, 384, 400, 400, 423, 423, 440, 440, 474, 474, 482, 482, 514, 514, 551, 551, 560, 560, 639, 639, 650, 650], "q = (1/2, 1/2, 1/2)": [96, 96, 104, 104, 110, 110, 124, 124, 141, 141, 156, 156, 166, 166, 184, 184, 200, 200, 209, 209, 228, 228, 242, 242, 263, 263, 284, 284, 307, 307, 323, 323, 332, 332, 345, 345, 374, 374, 396, 396, 399, 399, 419, 419, 433, 433, 474, 474, 488, 488, 540, 540, 546, 546, 566, 566, 640, 640, 641, 641]}, "dispersion_cm-1": {"(ζ, 0, 0)": {"ζ = 0": [0, 0, 0, 87, 106, 135, 144, 150, 154, 156, 157, 170, 176, 176, 179, 189, 205, 211, 225, 228, 229, 229, 255, 256, 258, 269, 270, 273, 280, 294, 298, 308, 319, 339, 341, 350, 351, 370, 385, 386, 402, 421, 431, 432, 434, 436, 461, 462, 466, 505, 528, 534, 540, 545, 556, 602, 619, 622, 624, 662], "ζ = 1/4*": [49, 54, 90, 96, 114, 118, 130, 135, 138, 149, 159, 163, 166, 185, 185, 186, 208, 214, 226, 227, 233, 239, 248, 253, 258, 263, 270, 276, 276, 290, 302, 310, 317, 333, 346, 348, 354, 372, 384, 395, 402, 408, 413, 432, 435, 449, 465, 467, 475, 503, 508, 531, 543, 548, 557, 601, 612, 630, 637, 660], "ζ = 1/2": [77, 88, 96, 102, 109, 112, 119, 124, 128, 149, 156, 169, 173, 186, 192, 196, 211, 217, 225, 225, 226, 233, 241, 250, 255, 268, 269, 271, 272, 273, 309, 313, 324, 336, 342, 347, 357, 372, 390, 396, 402, 403, 403, 429, 432, 464, 467, 472, 481, 493, 496, 532, 532, 553, 562, 602, 611, 636, 645, 656]}, "(0, ζ, 0)": {"ζ = 0": [0, 0, 0, 89, 112, 132, 144, 149, 154, 156, 165, 175, 176, 179, 189, 189, 197, 208, 227, 229, 229, 240, 256, 256, 258, 269, 273, 280, 294, 298, 299, 308, 318, 339, 341, 350, 370, 371, 372, 390, 406, 422, 431, 432, 434, 445, 462, 464, 466, 477, 528, 534, 540, 545, 556, 570, 619, 624, 659, 662], "ζ = 1/4*": [36, 40, 67, 85, 102, 123, 132, 150, 159, 161, 165, 171, 172, 178, 185, 198, 206, 211, 221, 223, 223, 240, 254, 255, 260, 266, 270, 282, 294, 299, 307, 315, 315, 335, 343, 351, 364, 369, 379, 401, 405, 422, 431, 435, 436, 443, 457, 457, 471, 481, 530, 534, 540, 544, 558, 568, 620, 625, 664, 666], "ζ = 1/2": [67, 67, 76, 76, 116, 116, 126, 126, 160, 160, 170, 170, 173, 173, 194, 194, 212, 212, 219, 219, 233, 233, 252, 252, 257, 257, 279, 279, 298, 298, 313, 313, 327, 327, 349, 349, 365, 365, 389, 389, 422, 422, 433, 433, 441, 441, 449, 449, 479, 479, 532, 532, 541, 541, 563, 563, 624, 624, 669, 669]}, "(0, 0, ζ)": {"ζ = 0": [0, 0, 0, 87, 106, 135, 144, 149, 154, 156, 157, 170, 176, 177, 179, 189, 197, 205, 225, 228, 229, 229, 240, 256, 259, 269, 270, 274, 280, 294, 308, 317, 336, 341, 348, 350, 351, 370, 383, 386, 402, 414, 424, 431, 432, 434, 455, 462, 466, 492, 528, 534, 540, 556, 570, 602, 614, 619, 624, 662], "ζ = 1/4*": [53, 55, 92, 101, 107, 126, 141, 141, 144, 148, 152, 157, 169, 173, 179, 193, 200, 208, 218, 223, 225, 232, 236, 248, 266, 266, 281, 285, 288, 302, 308, 310, 319, 335, 345, 353, 356, 368, 386, 395, 400, 413, 419, 432, 432, 442, 449, 467, 468, 491, 517, 531, 536, 561, 572, 602, 612, 627, 634, 659], "ζ = 1/2": [80, 82, 99, 114, 116, 118, 129, 138, 141, 145, 155, 155, 165, 166, 182, 191, 202, 208, 212, 223, 223, 224, 239, 244, 271, 274, 274, 289, 294, 300, 306, 307, 317, 335, 336, 358, 358, 364, 387, 399, 408, 411, 415, 431, 432, 449, 450, 466, 470, 492, 508, 528, 533, 565, 575, 603, 614, 629, 643, 655]}}, "density_of_states": {"bin_width_cm-1": 40, "percent_of_modes": [0, 2, 8, 9, 9, 10, 8, 8, 7, 7, 8, 6, 3, 6, 3, 4, 3]}, "mean_frequency_cm-1": 323, "mean_frequency_by_element_cm-1": {"Ca": 217, "Bi": 166, "Cr": 275, "O": 393}, "debye_temperature_of_the_mean_frequency_K": 621, "widest_gap_cm-1": 0, "zero_point_energy_meV_per_atom": 60.2, "vibrational_free_energy_meV_per_atom": {"50 K": 60, "100 K": 59, "200 K": 49, "298 K": 32, "600 K": -57, "1000 K": -233}, "vibrational_entropy_J_per_K_mol_atoms": {"50 K": 1.0, "100 K": 4.6, "200 K": 13.0, "298 K": 20.3, "600 K": 35.7, "1000 K": 47.9}, "isochoric_heat_capacity_J_per_K_mol_atoms": {"50 K": 2.7, "100 K": 8.2, "200 K": 16.2, "298 K": 20.0, "600 K": 23.5, "1000 K": 24.4}, "isochoric_specific_heat_at_298_K_J_per_g_K": 0.457, "mean_on_site_force_constant_N_per_m": {"Ca": 130, "Bi": 498, "Cr": 262, "O": 168}, "rms_displacement_along_one_axis_at_298_K_Å": {"Ca": 0.084, "Bi": 0.055, "Cr": 0.061, "O": 0.086}, "rms_displacement_along_one_axis_at_0_K_Å": {"Ca": 0.048, "Bi": 0.026, "Cr": 0.038, "O": 0.058}, "rms_displacement_by_axis_at_298_K_Å": {"Ca": {"a": 0.085, "b": 0.089, "c": 0.077}, "Bi": {"a": 0.057, "b": 0.053, "c": 0.054}, "Cr": {"a": 0.06, "b": 0.065, "c": 0.059}, "O": {"a": 0.083, "b": 0.091, "c": 0.083}}}, "structure": {"cell": {"a": 5.441, "b": 7.956, "c": 5.654, "beta": 89.84}, "sites": [["Ca", "2e", 0.0198, 0.25, 0.4243], ["Ca", "2e", 0.4917, 0.25, 0.9542], ["Cr", "2a", 0, 0, 0], ["Bi", "2d", 0.5, 0, 0.5], ["O", "2e", 0.614, 0.25, 0.542], ["O", "2e", 0.9052, 0.25, 0.0328], ["O", "4f", 0.1912, 0.0554, 0.7034], ["O", "4f", 0.2983, 0.056, 0.1963]], "relaxed_in": "r²SCAN+U (U = 1 eV on Cr)", "starting_structure": "a guess, made by putting other elements into a known structure and scaling its cell"}, "ground_state": {"method": "r²SCAN+U", "program": "dft", "energy_above_hull_meV_per_atom": 117, "magnetic_order": "antiferromagnetic"}, "notes_on_the_results": {"notes": ["The optical frequencies at Γ are without the shift of the longitudinal modes, which takes none above the highest.", "The zone's boundary is listed only where a wave doubles the cell. The softest mode there has 55% of its kinetic energy on Bi, 22% on O and 14% on Ca, and moves the atoms mostly along a.", "The spectrum has no gap wider than 6 cm⁻¹.", "The forces are those of its calculated antiferromagnetic order at 0 K.", "The remaining notes are on the crystal's structure and ground state.", "The crystal lies 117 meV per atom above another structure of this formula, one from OQMD in space group Cmc2_1."]}, "run_times": {"this_property": ["r²SCAN+U single point, 155 runs (spin-polarised): from 33 s (20 atoms, 256 k-points) to 7.3 min (40 atoms, 128 k-points) on 16 vCPUs, summing to 8.0 h.", "PBEsol+U single point (20 atoms, 36 k-points, spin-polarised): 28 s on 4 vCPUs (Intel Xeon).", "PBEsol+U single point, 2 runs (20 atoms, spin-polarised): 25 s (150 k-points) and 47 s (192 k-points) on 16 vCPUs (Intel Xeon).", "PBEsol+U relaxation (20 atoms, 72 k-points, spin-polarised, 5 steps): 11 s on 16 vCPUs (AMD EPYC).", "PBEsol+U single point with band energies, 2 runs (20 atoms, 150 k-points, spin-polarised): 37 s (bands at 17 k-points) and 75 s (bands at 279 k-points) on 16 vCPUs (Intel Xeon).", "PBEsol+U DFPT permittivity and Born charges with their ground state (20 atoms, 150 k-points, further k-points of its own for the field's response, spin-polarised): 3.4 min on 16 vCPUs (AMD EPYC).", "phonopy, phonon spectrum and thermal properties from given force constants (20 atoms): 6 s on 4 vCPUs (AMD EPYC).", "phonopy, phonon density of states from given force constants (20 atoms): 3 s on 4 vCPUs (AMD EPYC).", "phonopy, phonon dispersion from given force constants (20 atoms): 1 s on 4 vCPUs (AMD EPYC).", "Together these used 129 vCPU-hours."]}}